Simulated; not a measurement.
{"material": "amorphous Si₅₇Y₃₃Ta₁₀ oxide", "family": "silicate, aluminate and oxynitride glasses", "design": {"Al": 0, "Mg": 0, "Sr": 0, "La": 0, "Y": 33, "Sc": 0, "Ta": 10, "Ti": 0, "nitrogen": 0}, "nominal_atomic_percent": {"Si": 19.76, "Y": 11.44, "Ta": 3.47, "O": 65.34}, "method": "A learned potential (a NEP fitted to r²SCAN) cooled 16 melts of about 401 atoms from 3826 K at 7 K/ps in LAMMPS. Anions were kept from pairing in the melts, and any percentage of N in the name is of the anions. The densities and neighbours are the potential's, at 300 K, over the 16 that stayed amorphous. The mean coordination counts the anions around a cation, which lie within 2.1 Å of Si, 2.6 Å of Ta and 3 Å of Y. The neighbours are counted in the same way. The rest are means over small cells, which the potential quenched faster. r²SCAN in the DFT code relaxed the atoms without spin, in a cell whose volume the potential had set, and HSE06 was run on the result. A gap lies between a cell's highest filled and lowest empty levels at Γ, so tail and defect states count. The formation energy is from the elements' crystals and O₂ and N₂ molecules, with no correction. The quench is many orders of magnitude faster than any real melt's, and the glass has no hydrogen or pores, so a deposited film may be denser or lighter. This composition may crystallise or unmix when it is really melted.", "check_against_measurements": {"summary": "This method's density was compared with 56 measurements on bulk silicate, aluminate and oxynitride glasses, of which 23 were new after the potential's last refit. It was 4% low on average and 11% low at worst, in the only glass with Ta, and a change between two glasses was off by 3.7% (root mean square). Only one glass had Ti, and every one with nitrogen also had Mg, Sr, Sc, Y or La. The number density is the same quantity over the known mean mass, so it has the same errors. No deposited film was compared, and nor was any gap, formation energy or coordination number.", "properties": {"density": {"bar": "met", "least_change_taken_as_resolved": "8%"}, "number density": {"bar": "met", "least_change_taken_as_resolved": "8%"}}}, "density_g_per_cm3": {"mean": 3.811, "standard_error": 0.012}, "atoms_per_nm3": {"mean": 70.69, "standard_error": 0.195}, "mean_coordination": {"mean": 4.99, "standard_error": 0.01}, "formation_energy_ev_per_atom": {"mean": -3.207, "standard_error": 0.005}, "r2scan_gap_ev": {"mean": 4.581, "standard_error": 0.067}, "hse06_gap_ev": {"mean": 5.758, "standard_error": 0.067}, "each_glass_density_g_per_cm3": [3.819, 3.807, 3.788, 3.84, 3.887, 3.724, 3.804, 3.806, 3.844, 3.69, 3.861, 3.806, 3.819, 3.815, 3.861, 3.801], "neighbours": {"Si": {"O": {"number": 4.004, "distance_angstrom": 1.632}}, "Ta": {"O": {"number": 5.52, "distance_angstrom": 1.988}}, "Y": {"O": {"number": 6.528, "distance_angstrom": 2.37}}}, "small_cells": {"asked": 6, "relaxed": 6, "with_hse06": 6, "whose_relaxation_ended_early": 0, "with_crystalline_order": 0}, "run_times": ["a learned potential's quench at 7 K/ps in LAMMPS, 4 melts to a run, 4 runs (401 atoms): 2,753 to 4,536 s each on 4 vCPUs (AMD EPYC).", "a learned potential's quench of 6 small cells in LAMMPS (81 atoms): 257 s on 4 vCPUs (AMD EPYC).", "r²SCAN relaxation, 6 runs (80 to 81 atoms): 31 to 97 s each on 16 vCPUs (Intel Xeon).", "r²SCAN single point, 6 runs (80 to 81 atoms): 8 to 16 s each on 16 vCPUs (Intel Xeon).", "HSE06 single point, 6 runs (80 to 81 atoms): 18 to 38 s each on 16 vCPUs (Intel Xeon)."]}